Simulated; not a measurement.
{"formula": "IrSb3", "space_group": "Im-3", "property": "the gap, split-off energies, and Rashba and valley splittings of an insulator", "method": {"name": "a study of the band edges with spin–orbit coupling, starting from the crystal as relaxed in r²SCAN", "program": "dft", "settings": {"functional": "r2SCAN"}, "run_in": "r²SCAN with spin–orbit coupling", "as_run": ["The DFT code calculated the crystal again in r²SCAN with spin–orbit coupling, self-consistently and with no atom moved."], "in_general": "The DFT code finds the band edges self-consistently with spin–orbit coupling, on the ground state's structure. A Rashba or other linear coefficient is half the slope at which the spins' branches part, from where time reversal joins them. In r²SCAN, split-off energies lie typically 5% under the measurements in Carrier and Wei (arXiv:cond-mat/0403409). One giant Rashba splitting matches Sakano's photoemission (arXiv:1205.3005). The gaps are too narrow. The DFT code gives the levels and spins. Our own scripts take their differences and slopes, and take the crystal field out of a split-off energy by Hopfield's model."}, "notes": ["The DFT code calculated the crystal again in r²SCAN with spin–orbit coupling, self-consistently and with no atom moved.", "The crystal has an inversion, which with time reversal keeps every level twofold, so no band's spins are split."], "values": {"band_gap_with_spin–orbit_coupling_in_r²SCAN_in_eV": 0.37, "split-off_energy_of_the_valence_edge_in_r²SCAN_in_eV": null, "spin_splitting_at_the_valence_edge_in_r²SCAN_in_meV": 0, "linear_coefficient_of_the_valence_edge's_spin_splitting_in_r²SCAN_in_eV_Å": 0, "share_of_Rashba's_pattern_in_the_valence_edge's_spins_in_r²SCAN_in_%": 0, "share_of_the_valence_edge's_spins_on_one_axis_in_r²SCAN_in_%": null, "overall_share_of_the_valence_edge's_spins_on_one_axis_in_r²SCAN_in_%": null, "split-off_energy_of_the_conduction_edge_in_r²SCAN_in_eV": 0.141, "spin_splitting_at_the_conduction_edge_in_r²SCAN_in_meV": 0, "linear_coefficient_of_the_conduction_edge's_spin_splitting_in_r²SCAN_in_eV_Å": 0, "share_of_Rashba's_pattern_in_the_conduction_edge's_spins_in_r²SCAN_in_%": 0, "share_of_the_conduction_edge's_spins_on_one_axis_in_r²SCAN_in_%": null, "overall_share_of_the_conduction_edge's_spins_on_one_axis_in_r²SCAN_in_%": null, "valley_splitting_of_the_valence_edge_in_r²SCAN_in_meV": 0}, "structure": {"cell": {"a": 9.327}, "sites": [["Ir", "8c", 0.25, 0.25, 0.25], ["Sb", "24g", 0, 0.1534, 0.3397]], "relaxed_in": "r²SCAN", "starting_structure": "a measured one from the Crystallography Open Database"}, "notes_on_the_results": {"notes": ["Band gap with the coupling: 0.37 eV, direct, at Γ, against 0.36 eV without it.", "Without the coupling, the conduction edge at Γ is a threefold level. With it, the edge there is fourfold, counting spins, and a twofold level lies 141 meV higher, which is the split-off energy.", "Without the coupling, the valence edge isn't a threefold level that lies clear of the other bands, so it gets no split-off energy."]}, "run_times": {"this_calculation": ["r²SCAN+SOC single point with band energies (16 atoms, 32 k-points, with a search for the band edges over many further k-points): 15 s on 16 vCPUs (AMD EPYC)."]}}